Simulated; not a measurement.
{"formula": "SmPd2Al3", "space_group": "P6/mmm", "property": "relaxed structure and ground state", "method": {"name": "PBEsol", "program": "our DFT code", "in_general": "The crystal is relaxed with density functional theory in our DFT code, a plane-wave PAW code, using PBEsol, a GGA functional, with spin. DFT starts from a learned potential's guess (PET-MAD or PET-OMat) where that lies near the starting structure, and from the starting structure too where the guess goes far. A few collinear magnetic orders are tried wherever a moment survives, and the relaxation keeps the starting symmetry unless such an order lowers it. All this is at 0 K, for perfectly ordered crystals, without zero-point energy, spin–orbit coupling, a Hubbard U or long-range dispersion forces.", "caveats": ["Holding 4f in the core can leave false steps in formation energy against La and Lu, which keep it in the valence. We haven't measured them in PBEsol. A frozen 4f shell overstates the lanthanides' contraction. In our r²SCAN tests against measured cells, insulators' volumes were typically 2% too large with Pr or Nd and 1 to 2% too small with Dy to Tm, against 0.5% too large with Y, La or Lu.", "Our PAW files hold the 4f electrons of Sm in the core, as those of a trivalent ion, so its 4f moments and levels are left out unless a method treats that shell by name."]}, "notes": ["Sm is calculated as trivalent, with its 4f electrons held in the core, so their moment and levels are left out. Its PAW file is pslibrary's, regenerated by Quantum ESPRESSO 7.5's atomic code with an added f projector that was set by agreement with VASP.", "Holding 4f in the core can leave false steps in formation energy against La and Lu, which keep it in the valence. We haven't measured them in PBEsol. A frozen 4f shell overstates the lanthanides' contraction. In our r²SCAN tests against measured cells, insulators' volumes were typically 2% too large with Pr or Nd and 1 to 2% too small with Dy to Tm, against 0.5% too large with Y, La or Lu."], "values": {"volume_Å3_per_atom": 17.51, "density_g_per_cm3": 7.02, "formation_energy_eV_per_atom": -0.861, "band_gap_eV": 0.0, "magnetic_order_without_4f_moments": "none"}, "structure": {"cell": {"a": 5.383, "c": 4.187}, "sites": [["Sm", "1a", 0, 0, 0], ["Pd", "2c", "1/3", "2/3", 0], ["Al", "3g", 0.5, 0, 0.5]], "relaxed_in": "PBEsol", "starting_structure": "a measured one from the Crystallography Open Database", "before_relaxation": {"space_group": "P6/mmm", "cell": {"a": 5.413, "c": 4.2}, "sites": [["Sm", "1a", 0, 0, 0], ["Pd", "2c", "1/3", "2/3", 0], ["Al", "3g", 0.5, 0, 0.5]]}}, "measured": ["Measured at an unlisted temperature: a = 5.413 Å and c = 4.200 Å (Physik (Berlin) 186, 661, 1993; COD 1522065). The relaxed volume is 1.4% smaller."], "notes_on_the_results": {"notes": ["Relaxed SmPd₂Al₃: space group P6/mmm, 6 atoms in the primitive cell, 17.51 Å³ per atom, 7.02 g/cm³", "Neighbours: Sm has 6 Pd at 3.11 Å and 12 Al at 3.41 Å. Pd has 6 Al at 2.61 Å, 3 Sm at 3.11 Å and 3 Pd at 3.11 Å. Al has 4 Pd at 2.61 Å, 4 Al at 2.69 Å and 4 Sm at 3.41 Å [icosahedron].", "Formation energy: −0.861 eV per atom, from rhombohedral Sm (space group R-3m), fcc Pd (space group Fm-3m) and fcc Al (space group Fm-3m).", "Magnetism: no moments. No lower state came from starting with parallel spins. Sm's 4f moment is left out, since its 4f electrons are held in the core.", "Band gap (PBEsol): none, so it is a metal. The density of states at the Fermi level, averaged over about 0.1 eV, is 0.43 per eV per atom."]}, "run_times": {"this_calculation": ["The learned potential PET-OMat, first guess at the structure, which DFT may not use (6 atoms): 8 s on 4 vCPUs (AMD EPYC).", "Our DFT code, PBEsol single point, 5 runs (6 atoms): from 3 s (441 k-points, light settings) to 7 s (441 k-points, spin-polarised, light settings) on 4 vCPUs (AMD EPYC), summing to 24 s.", "Our DFT code, PBEsol relaxation, 2 runs (6 atoms): 13 s (441 k-points, 5 steps) and 16 s (972 k-points, 4 steps) on 4 vCPUs (AMD EPYC).", "Our DFT code, PBEsol single point with band energies (6 atoms, 640 k-points, bands at 171 k-points): 8 s on 4 vCPUs (AMD EPYC).", "Together these used 4.6 vCPU-minutes."]}}